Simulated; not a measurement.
{"fragment": "Al(CH3)3", "formula": "AlC3H9", "covered_by": "PF3*, 3 in the cell, or 3.2 a nm²", "face": "NiAl(110)", "about": "Part of a network of reactions for the thermal atomic layer deposition of NiAl on itself. The slab was cut from the crystal at rev-vdW-DF2's lattice (a = 2.881 Å), and is 6.2 Å thick, with its lowest 50% of atoms held and Al and Ni outermost. In rev-vdW-DF2 it had the lowest surface energy of 8 endings of 5 low-index faces that aren't polar, each in its smallest cell, at chemical potentials midway between those of the film's equilibria with its two neighbouring solids. In rev-vdW-DF2's tests of this slab with Cl, CO and an adatom, a finer k-mesh than the energies' moved an energy of adsorption by up to 0.02 eV (1.2%), a wider cell (where the site was the same) by 0.01 eV (1.1%), and more held layers by 0.04 eV (2.9%), where the percentages are of those energies' mean size.", "method": "Plane-wave PAW DFT in our DFT code. rev-vdW-DF2 made the structures and vibrations, from starts that learned potentials proposed, and r²SCAN+rVV10, optB88-vdW and RPBE are single points on those structures. optB88-vdW is close kin to rev-vdW-DF2, so their agreement shows little. RPBE has no dispersion, so it binds large fragments too weakly, to the slab and to each other. A star marks what is adsorbed. Energies are electronic, with no zero-point energy unless they say so. PET-MAD ran with D3 dispersion. The slab is Al32Ni32, with its lowest 32 atoms held, in a cell of 0.94 nm² by 25 Å, with a dipole correction. Its k-mesh is 2×2 shifted for structures and 3×3 for energies, which are extrapolated from a Gaussian smearing of 0.2 eV. Each energy had a search for lower electronic states. rev-vdW-DF2's also tested for a magnet, and the other methods have spin only where it found one. In a bond or a structure the slab's atoms are marked (s) and the layer's (l), and z is from the slab's highest atom under the layer alone. Atoms count as bonded within 1.22 times the sum of their covalent radii plus 0.1 Å, and hollows of different stacking aren't told apart. Wavenumbers are with the slab held still, so by the reduced mass the stretch of a bond to one of its atoms is too low, by up to about half where that atom is much the lighter. The layer is held still too, so the stretch of a heavy atom's bond to one of its light atoms can be several times too low. The layer's copies are spectators, and whatever the equation names is added to them. Every structure has that same count, which stay whole on the slab but are arranged anew, and its energy is taken against the layer alone, as its own search arranged it, which needn't be the lowest way. What is added can squeeze the spectators into the rest of a small cell, which can cost more than on a wide face at this coverage. Only a metal atom that is added, bare or in a complex, may bond to spectators, and not if one of its ligands is their like. Any other bond to one counts as another species, and so as another step. Whether such a layer would form, or last at a process's temperature, isn't tested here.", "the_layer_alone_in_rev-vdW-DF2": {"copies_by_their_bonds": {"P to 1 Ni": 3}}, "known_errors": ["Against 9 binding energies of H, O and small molecules on Ru, Rh and Ir, derived from measurements, the mean absolute error was 0.33 eV (29% of the mean size) in rev-vdW-DF2, 0.49 (43%) in r²SCAN+rVV10, 0.33 (29%) in optB88-vdW and 0.29 (25%) in RPBE. In rev-vdW-DF2, all of them were too strong. RPBE's error is mostly that of NH₃ and two alkanes, which it binds too weakly or not at all. In rev-vdW-DF2, 7 differences between them of over 0.2 eV (0.61 on average) were 25% off, and 100% had the right sign. So rev-vdW-DF2 missed our pass mark (0.2 eV and 25%, with differences under 50% off and 85% right in sign). Trends between faces are barely tested. No measured case had a halogen, a precursor or a large ligand, or was on Mo or a compound.", "In all 26 whole reactions that were checked against tabulated enthalpies (of metal halides, carbonyls and RuO₄), all four methods put the way from the gaseous precursor to the film too far uphill, by a mean 1.6 to 1.9 eV a molecule (47% to 57% of the mean size). Their spread doesn't show this error, and how it's shared among the steps is unknown.", "That check is of clean faces. Among spectators only two values were checked, water's binding among O on Ru and CO's barrier to burning among O on Rh (with 0.44 of a layer, against the measured 0.5), and the mean absolute error was 0.18 eV (20% of the mean size) in rev-vdW-DF2, 0.33 (37%) in r²SCAN+rVV10, 0.18 (21%) in optB88-vdW and 0.27 (30%) in RPBE. These are too few for a pass.", "A lower arrangement may exist. A fragment that is no step's reactant has seldom had such a start.", "Of 161 random states and tops on covered faces, a search twice as long from another seed found one lower by over 0.1 eV for 29 (18%), by 1.12 eV at most, and only a higher one for 25. It found one for 1 of the 2 that had none.", "In 14 random cases with no spin in the narrower cells, VASP's r²SCAN+rVV10 gave the saddles' heights over their two ends within 0.008 eV of this program's on average (1.0% of their mean size), and 0.04 eV at worst."], "search": "The learned potential PET-MAD relaxed 56 starts, and then 32 changes to the lowest. The starts brought the free molecule down onto the layer or into a hole in it, or took its poses from the clean face, so a lower form may lie behind a barrier. Some were set aside, as it broke up (7 starts). Another learned potential relaxed the lowest again. DFT relaxed 6 of the proposed structures.", "reaction": "Al(CH3)3(g) → Al(CH3)3*", "its_energy_eV": {"covered": {"rev-vdW-DF2": -0.48, "r²SCAN+rVV10": -0.75, "optB88-vdW": -0.58, "RPBE": 1.26, "range": "2.01 eV, 262% of their mean size (0.27 eV without RPBE)", "signs": "differ, but only by RPBE's"}, "clean": {"rev-vdW-DF2": -0.91, "r²SCAN+rVV10": -1.08, "optB88-vdW": -0.93, "RPBE": 0.05}}, "rise_from_the_clean_face_eV": {"rev-vdW-DF2": 0.43, "r²SCAN+rVV10": 0.34, "optB88-vdW": 0.36, "RPBE": 1.21, "range": "0.87 eV, 149% of their mean size (0.09 eV without RPBE)", "signs": "agree"}, "entrance": "PET-MAD pressed the molecule through the layer onto the slab and lifted it off in several ways, and DFT relaxed only the highest point of the lowest one or two, with the height of its centre held and springs that keep its bonds from stretching far, which can raise it. A point whose layer then moved by over 0.8 Å is passed over, so the easiest way in may be lower. It lay 3.6 Å from the slab, and at -0.27 eV against the free molecule in rev-vdW-DF2. So no clear barrier over the gas was seen, but the potential may hide one further in.", "in_rev-vdW-DF2": {"bonded": "Al to 1 Al and 1 Ni; C to 1 Al", "bonded_on_the_clean_face": "Al to 2 Al and 2 Ni; C to 1 Al", "bonds_to_the_slab_Å": {"Al1–Ni(s)": [2.49], "Al1–Al(s)": [2.84], "C10–Al(s)": [2.16]}, "own_bonds_Å": {"Al1–C2": 1.99, "Al1–C6": 1.99, "Al1–C10": 2.23}, "bader_charge_e": -0.02, "bader_charges_e": {"Al1": 2.14, "C2": -0.7, "C6": -0.68, "C10": -0.89}, "work_function_eV": {"the_layer_alone": 5.2, "with_it": 5.04}, "wavenumbers_cm-1": "82 88 108 126 158 159 182 208 223 247 289 364 377 485 556 575 607 614 656 670 699 1162 1181 1191 1382 1386 1392 1399 1408 1416 2902 2919 2938 2974 2997 3010 3040 3045 3048", "to_the_nearest_spectators_Å": ["H11–F(l) 2.31", "H13–F(l) 2.55", "Al1–F(l) 3.37"], "structure_Å": "Al1 0.00 0.00 2.14; C2 1.67 0.24 3.20; H3 2.63 0.11 2.70; H4 1.69 1.24 3.65; H5 1.63 -0.49 4.02; C6 -1.24 -1.23 3.09; H7 -0.69 -2.18 3.22; H8 -2.19 -1.47 2.61; H9 -1.45 -0.83 4.10; C10 -0.73 2.10 2.35; H11 -1.40 2.97 2.24; H12 -1.11 1.63 3.27; H13 0.27 2.52 2.54; Al(s) -1.10 1.79 0.24; Ni(s) -0.24 -0.53 -0.28; F(l) -3.49 2.55 3.12; F(l) 2.50 3.63 3.07; F(l) 1.57 -2.91 2.79"}, "doubts": ["Some of these results are doubtful; see the notes after them."], "notes_on_the_results": {"doubts": ["On PET-MAD 7 of 56 starts of Al(CH3)3* broke up, so it may split where it reaches the slab, as most of those starts put it in a ready hole in the layer. Its state is only the lowest that stayed whole."]}, "run_times": ["a search for a fragment's layers with the learned potential PET-MAD (96 atoms): 1,125 s on 16 vCPUs (AMD EPYC).", "anneals by molecular dynamics, and relaxations with a learned potential, and not DFT (76 atoms): 105 s on one shared H100.", "relaxations with a learned potential, and not DFT, 2 runs (76 to 89 atoms): 1 to 2 s each on one shared H100.", "rev-vdW-DF2 relaxation of a slab in our DFT code, 11 runs (76 to 89 atoms): 41 to 310 s each on 16 vCPUs (AMD EPYC, Intel Xeon).", "rev-vdW-DF2 single point on a slab in our DFT code, with a search for lower electronic states, 8 runs (76 to 89 atoms): 14 to 585 s each on 16 vCPUs (AMD EPYC, Intel Xeon).", "a search for a fragment's poses with the learned potential PET-MAD (77 atoms): 284 s on 16 vCPUs (AMD EPYC).", "a search for a fragment's poses among spectators with the learned potential PET-MAD (89 atoms): 768 s on 16 vCPUs (AMD EPYC).", "r²SCAN+rVV10 single point on a slab in our DFT code, with a search for lower electronic states, 4 runs (76 to 89 atoms): 120 to 245 s each on 16 vCPUs (AMD EPYC, Intel Xeon).", "optB88-vdW single point on a slab in our DFT code, with a search for lower electronic states, 4 runs (76 to 89 atoms): 38 to 105 s each on 16 vCPUs (AMD EPYC).", "RPBE single point on a slab in our DFT code, with a search for lower electronic states, 4 runs (76 to 89 atoms): 26 to 120 s each on 16 vCPUs (AMD EPYC, Intel Xeon).", "rev-vdW-DF2 force constants of an adsorbate by finite differences in our DFT code, 3 runs (89 atoms): 250 to 773 s each on 16 vCPUs (AMD EPYC, Intel Xeon).", "rev-vdW-DF2 relaxation with a molecule's height held in our DFT code, with the learned potential PET-MAD choosing the steps, 2 runs (89 atoms): 97 to 378 s each on 16 vCPUs (AMD EPYC, Intel Xeon)."]}